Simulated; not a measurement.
{"series": "Fluorite oxides with 4 Sc on cation sites and 2 anion vacancies, in a cell of 32 formula units, as a (001) film at -2% strain", "what_changes": "the host", "about": "These values are gathered from the members' own records, and the series may have further members that aren't given here. A pair of members is compared in the methods that have both. The methods disagree on it if two put it in opposite orders, each by more than any stated margin, and it's otherwise too close to tell if one is within that margin. Signs are counted likewise. A percentage is null where the mean size is within the margin. Agreement between methods doesn't show that they're right.", "quantities": [{"quantity": "the monoclinic (P2₁/c) phase's energy over that of the polar phase in the film's named orientation, in meV per formula unit", "methods_and_checks": ["DFT, from structures that the learned potential PET-MAD proposed. Each semilocal functional has its own relaxations, and any other method is a single point on those of r²SCAN+rVV10. A film is a bulk cell, strained from its own composition's stress-free polar phase. This phase takes its lowest orientation on that plane in r²SCAN+rVV10, while the polar one that it's set against isn't turned. The other methods mostly keep that orientation, which needn't be their lowest. The nearest checks against measurements follow, for r²SCAN+rVV10. The tetragonal phase's energy over the monoclinic's at 0 K, against the heats of that change in hot HfO2 and ZrO2: 28% too high on 2 values (mark 30%); the change is 98% off. This missed our marks. Whether the dopants with which one lab found a high remanent polarisation (Y, La, Sr, Ba, Nd, Sm and Er) favour polar over monoclinic HfO2, at 6.25%, more than those with a low one (Al, Ga, In, Mg, Co and Ni): 42 of 42 pairs go the right way. This met our marks. The order within either group wasn't tested. Which way HfO2's phases move with more Y, Sr, Ba, Mg or Ce, against experiment: 5 of 6 go the right way. This met our marks. The wrong one is Mg's."], "members": [{"member": "Hf0.5Zr0.5O2", "note": "Its own record lists a doubt. The cell that is listed as the polar phase is strongly distorted, and lies 26% of the way to the tetragonal phase.", "r²SCAN": -28.9, "PBEsol": -26.6, "LDA": -6.7, "HSE06": -35.1}, {"member": "HfO2", "r²SCAN": -41.9, "PBEsol": -40.0, "LDA": -28.1, "HSE06": -46.4}, {"member": "ZrO2", "note": "The polar phase isn't kept in LDA. Its own record lists a doubt. The cell that is listed as the polar phase is strongly distorted, and lies 31% of the way to the tetragonal phase.", "r²SCAN": -24.4, "PBEsol": -21.9, "HSE06": -32.4}]}, {"quantity": "the tetragonal (P4₂/nmc) phase's energy over that of the polar phase in the film's named orientation, in meV per formula unit", "methods_and_checks": ["DFT, from structures that the learned potential PET-MAD proposed. Each semilocal functional has its own relaxations, and any other method is a single point on those of r²SCAN+rVV10. A film is a bulk cell, strained from its own composition's stress-free polar phase. This phase takes its lowest orientation on that plane in r²SCAN+rVV10, while the polar one that it's set against isn't turned. The other methods mostly keep that orientation, which needn't be their lowest. The nearest checks against measurements follow, for r²SCAN+rVV10. The tetragonal phase's energy over the monoclinic's at 0 K, against the heats of that change in hot HfO2 and ZrO2: 28% too high on 2 values (mark 30%); the change is 98% off. This missed our marks. Whether the dopants with which one lab found a high remanent polarisation (Y, La, Sr, Ba, Nd, Sm and Er) favour polar over monoclinic HfO2, at 6.25%, more than those with a low one (Al, Ga, In, Mg, Co and Ni): 42 of 42 pairs go the right way. This met our marks. The order within either group wasn't tested. Which way HfO2's phases move with more Y, Sr, Ba, Mg or Ce, against experiment: 5 of 6 go the right way. This met our marks. The wrong one is Mg's."], "members": [{"member": "Hf0.5Zr0.5O2", "note": "Its own record lists a doubt. The cell that is listed as the polar phase is strongly distorted, and lies 26% of the way to the tetragonal phase. Of the Hf and Zr that could have eight bonds in the tetragonal cell, fewer keep them in r²SCAN (67%) than in r²SCAN+rVV10 (100%). So that cell has distorted there, and part of the difference between the functionals is one of structure.", "PBEsol": -6.9, "LDA": -28.2, "HSE06": -7.0}, {"member": "HfO2", "r²SCAN": 5.0, "PBEsol": -1.4, "LDA": -12.5, "HSE06": -6.9}, {"member": "ZrO2", "note": "The polar phase isn't kept in LDA. Its own record lists a doubt. The cell that is listed as the polar phase is strongly distorted, and lies 31% of the way to the tetragonal phase.", "r²SCAN": -20.0, "HSE06": -19.6}]}, {"quantity": "the best-oriented polar phase's energy over that of the polar phase in the film's named orientation, in meV per formula unit", "methods_and_checks": ["DFT, from structures that the learned potential PET-MAD proposed. Each semilocal functional has its own relaxations, and any other method is a single point on those of r²SCAN+rVV10. A film is a bulk cell, strained from its own composition's stress-free polar phase. This phase takes its lowest orientation on that plane in r²SCAN+rVV10, while the polar one that it's set against isn't turned. The other methods mostly keep that orientation, which needn't be their lowest. The nearest checks against measurements follow, for r²SCAN+rVV10. The tetragonal phase's energy over the monoclinic's at 0 K, against the heats of that change in hot HfO2 and ZrO2: 28% too high on 2 values (mark 30%); the change is 98% off. This missed our marks. Whether the dopants with which one lab found a high remanent polarisation (Y, La, Sr, Ba, Nd, Sm and Er) favour polar over monoclinic HfO2, at 6.25%, more than those with a low one (Al, Ga, In, Mg, Co and Ni): 42 of 42 pairs go the right way. This met our marks. The order within either group wasn't tested. Which way HfO2's phases move with more Y, Sr, Ba, Mg or Ce, against experiment: 5 of 6 go the right way. This met our marks. The wrong one is Mg's."], "members": [{"member": "Hf0.5Zr0.5O2", "note": "Its own record lists a doubt. The cell that is listed as the polar phase is strongly distorted, and lies 26% of the way to the tetragonal phase.", "r²SCAN+rVV10": -24.4, "r²SCAN": -23.7, "PBEsol": -22.7, "LDA": -25.0, "HSE06": -28.0}, {"member": "HfO2", "r²SCAN": -24.2, "PBEsol": -23.7, "LDA": -24.8, "HSE06": -32.5}, {"member": "ZrO2", "note": "The polar phase isn't kept in LDA. Its own record lists a doubt. The cell that is listed as the polar phase is strongly distorted, and lies 31% of the way to the tetragonal phase.", "r²SCAN+rVV10": -24.3, "r²SCAN": -23.5, "PBEsol": -22.7, "HSE06": -23.0}]}, {"quantity": "the polar phase's gap, in eV", "methods_and_checks": ["DFT, from structures that the learned potential PET-MAD proposed. Each semilocal functional has its own relaxations, and any other method is a single point on those of r²SCAN+rVV10. A film is a bulk cell, strained from its own composition's stress-free polar phase. The gap counts a defect's level. The nearest checks against measurements follow. The HSE06 gap, against a film of Hf0.5Zr0.5O2: 6% too high on 1 value (mark 10%). This met our marks."], "members": [{"member": "Hf0.5Zr0.5O2", "note": "Its own record lists a doubt. The cell that is listed as the polar phase is strongly distorted, and lies 26% of the way to the tetragonal phase.", "r²SCAN+rVV10": 4.14, "r²SCAN": 4.17, "PBEsol": 3.66, "LDA": 3.66, "HSE06": 5.3}, {"member": "HfO2", "r²SCAN+rVV10": 4.26, "r²SCAN": 4.32, "PBEsol": 3.78, "LDA": 3.75, "HSE06": 5.4}, {"member": "ZrO2", "note": "The polar phase isn't kept in LDA. Its own record lists a doubt. The cell that is listed as the polar phase is strongly distorted, and lies 31% of the way to the tetragonal phase.", "r²SCAN+rVV10": 4.13, "r²SCAN": 4.13, "PBEsol": 3.64, "HSE06": 5.27}], "agreement": {"margin": 0.03, "all methods": {"on_each_member's_sign": {"agree": 3, "disagree": 0}, "on_each_pair's_order": {"agree": 2, "disagree": 0, "too_close_to_tell": 1}}, "r²SCAN against r²SCAN+rVV10": {"on_each_member's_sign": {"agree": 3, "disagree": 0}, "on_each_pair's_order": {"agree": 2, "disagree": 0, "too_close_to_tell": 1}, "mean_difference": 0.03, "mean_absolute_difference_as_percent_of_the_mean_size": 0.7, "mean_absolute_difference_in_changes_between_members_as_percent_of_their_mean_size": 46.2}, "PBEsol against r²SCAN+rVV10": {"on_each_member's_sign": {"agree": 3, "disagree": 0}, "on_each_pair's_order": {"agree": 2, "disagree": 0, "too_close_to_tell": 1}, "mean_difference": -0.483, "mean_absolute_difference_as_percent_of_the_mean_size": 11.6}, "HSE06 against r²SCAN+rVV10": {"on_each_member's_sign": {"agree": 3, "disagree": 0}, "on_each_pair's_order": {"agree": 2, "disagree": 0, "too_close_to_tell": 1}, "mean_difference": 1.15, "mean_absolute_difference_as_percent_of_the_mean_size": 27.5, "mean_absolute_difference_in_changes_between_members_as_percent_of_their_mean_size": 15.4}, "LDA against r²SCAN+rVV10": {"on_each_member's_sign": {"agree": 2, "disagree": 0}, "on_each_pair's_order": {"agree": 1, "disagree": 0}, "mean_difference": -0.495, "mean_absolute_difference_as_percent_of_the_mean_size": 11.8, "mean_absolute_difference_in_changes_between_members_as_percent_of_their_mean_size": 25.0}}}, {"quantity": "the barrier to uniform reversal by the tetragonal structure, in meV per formula unit", "methods_and_checks": ["DFT, from structures that the learned potential PET-MAD proposed. Each semilocal functional has its own relaxations, and any other method is a single point on those of r²SCAN+rVV10. A film is a bulk cell, strained from its own composition's stress-free polar phase. A barrier is its top over the starting state, so it leaves out the larger climb from any lower structure on the way. Barriers have no measured values. The nearest checks against measurements follow, for r²SCAN+rVV10. The steepest slope of a uniform reversal's energy against its polarisation, on the route where it's least, against the coercive fields along c of (111) HfO2 films with Ce, Y or Zr: 7.7 times as large on 5 values (mark 50%). This missed our marks. Films switch by nuclei and moving walls."], "members": [{"member": "Hf0.5Zr0.5O2", "note": "Its own record lists a doubt. The cell that is listed as the polar phase is strongly distorted, and lies 26% of the way to the tetragonal phase.", "r²SCAN+rVV10": 23.8, "r²SCAN": 28.3, "PBEsol": 21.3, "LDA": 18.4, "HSE06": 21.1}, {"member": "HfO2", "r²SCAN+rVV10": 54.7, "r²SCAN": 56.4, "PBEsol": 51.7, "LDA": 46.3, "HSE06": 50.0}, {"member": "ZrO2", "note": "The polar phase isn't kept in LDA. Its own record lists a doubt. The cell that is listed as the polar phase is strongly distorted, and lies 31% of the way to the tetragonal phase. In r²SCAN+rVV10 the band by the tetragonal structure passes through a structure 24 meV per formula unit below both polar states. The barrier that is given counts from the start, and the climb out of that structure is larger.", "r²SCAN+rVV10": 8.2, "r²SCAN": 10.2, "PBEsol": 7.2, "HSE06": 8.7}], "agreement": {"margin": 2.0, "all methods": {"on_each_member's_sign": {"agree": 3, "disagree": 0}, "on_each_pair's_order": {"agree": 3, "disagree": 0}}, "r²SCAN against r²SCAN+rVV10": {"on_each_member's_sign": {"agree": 3, "disagree": 0}, "on_each_pair's_order": {"agree": 3, "disagree": 0}, "mean_difference": 2.73, "mean_absolute_difference_as_percent_of_the_mean_size": 9.5, "mean_absolute_difference_in_changes_between_members_as_percent_of_their_mean_size": 6.0}, "PBEsol against r²SCAN+rVV10": {"on_each_member's_sign": {"agree": 3, "disagree": 0}, "on_each_pair's_order": {"agree": 3, "disagree": 0}, "mean_difference": -2.17, "mean_absolute_difference_as_percent_of_the_mean_size": 7.5, "mean_absolute_difference_in_changes_between_members_as_percent_of_their_mean_size": 4.3}, "HSE06 against r²SCAN+rVV10": {"on_each_member's_sign": {"agree": 3, "disagree": 0}, "on_each_pair's_order": {"agree": 3, "disagree": 0}, "mean_difference": -2.3, "mean_absolute_difference_as_percent_of_the_mean_size": 9.1, "mean_absolute_difference_in_changes_between_members_as_percent_of_their_mean_size": 11.2}, "LDA against r²SCAN+rVV10": {"on_each_member's_sign": {"agree": 2, "disagree": 0}, "on_each_pair's_order": {"agree": 1, "disagree": 0}, "mean_difference": -6.9, "mean_absolute_difference_as_percent_of_the_mean_size": 17.6, "mean_absolute_difference_in_changes_between_members_as_percent_of_their_mean_size": 9.7}}}, {"quantity": "the barrier to uniform reversal across the cation planes, in meV per formula unit", "methods_and_checks": ["DFT, from structures that the learned potential PET-MAD proposed. Each semilocal functional has its own relaxations, and any other method is a single point on those of r²SCAN+rVV10. A film is a bulk cell, strained from its own composition's stress-free polar phase. A barrier is its top over the starting state, so it leaves out the larger climb from any lower structure on the way. Barriers have no measured values. The nearest checks against measurements follow, for r²SCAN+rVV10. The steepest slope of a uniform reversal's energy against its polarisation, on the route where it's least, against the coercive fields along c of (111) HfO2 films with Ce, Y or Zr: 7.7 times as large on 5 values (mark 50%). This missed our marks. Films switch by nuclei and moving walls."], "members": [{"member": "Hf0.5Zr0.5O2", "note": "Its own record lists a doubt. The cell that is listed as the polar phase is strongly distorted, and lies 26% of the way to the tetragonal phase. In LDA, the reversed state of the route across the cation planes relaxed to a structure nearer to the tetragonal phase.", "r²SCAN+rVV10": 162.5, "r²SCAN": 172.6, "PBEsol": 157.2, "HSE06": 185.7}, {"member": "HfO2", "note": "Its own record lists a doubt. On the route across the cation planes, in r²SCAN+rVV10, r²SCAN, PBEsol and LDA, an atom ends on another site than its own, as when it fills a vacancy. That hop is part of the route's energies and of the charge that it moves.", "r²SCAN+rVV10": 152.8, "r²SCAN": 157.2, "PBEsol": 148.8, "LDA": 156.0, "HSE06": 168.6}, {"member": "ZrO2", "note": "No value, as the reversed state relaxed to a structure nearer to the tetragonal phase."}], "agreement": {"margin": 2.0, "all methods": {"on_each_member's_sign": {"agree": 2, "disagree": 0}, "on_each_pair's_order": {"agree": 1, "disagree": 0}}, "r²SCAN against r²SCAN+rVV10": {"on_each_member's_sign": {"agree": 2, "disagree": 0}, "on_each_pair's_order": {"agree": 1, "disagree": 0}, "mean_difference": 7.25, "mean_absolute_difference_as_percent_of_the_mean_size": 4.6, "mean_absolute_difference_in_changes_between_members_as_percent_of_their_mean_size": 58.8}, "PBEsol against r²SCAN+rVV10": {"on_each_member's_sign": {"agree": 2, "disagree": 0}, "on_each_pair's_order": {"agree": 1, "disagree": 0}, "mean_difference": -4.65, "mean_absolute_difference_as_percent_of_the_mean_size": 2.9, "mean_absolute_difference_in_changes_between_members_as_percent_of_their_mean_size": 13.4}, "HSE06 against r²SCAN+rVV10": {"on_each_member's_sign": {"agree": 2, "disagree": 0}, "on_each_pair's_order": {"agree": 1, "disagree": 0}, "mean_difference": 19.5, "mean_absolute_difference_as_percent_of_the_mean_size": 12.4, "mean_absolute_difference_in_changes_between_members_as_percent_of_their_mean_size": 76.3}}}, {"quantity": "the barrier on the lowest free path found, in meV per formula unit", "methods_and_checks": ["DFT, from structures that the learned potential PET-MAD proposed. Each semilocal functional has its own relaxations, and any other method is a single point on those of r²SCAN+rVV10. A film is a bulk cell, strained from its own composition's stress-free polar phase. A barrier is its top over the starting state, so it leaves out the larger climb from any lower structure on the way. On a free path the rows of atoms needn't reverse in step, so its barrier depends on the cell's size. The main method is r²SCAN+rVV10. The other methods have only the saddle that is highest in the main one. Barriers have no measured values. The nearest checks against measurements follow, for r²SCAN+rVV10. The steepest slope of a uniform reversal's energy against its polarisation, on the route where it's least, against the coercive fields along c of (111) HfO2 films with Ce, Y or Zr: 7.7 times as large on 5 values (mark 50%). This missed our marks. Films switch by nuclei and moving walls."], "members": [{"member": "Hf0.5Zr0.5O2", "note": "Its own record lists a doubt. The cell that is listed as the polar phase is strongly distorted, and lies 26% of the way to the tetragonal phase.", "r²SCAN+rVV10": 20.8, "r²SCAN": 22.1, "PBEsol": 18.4, "LDA": 16.1, "HSE06": 18.4}, {"member": "HfO2", "note": "The free path began as the route across the cation planes. Its own record lists a doubt. On the route across the cation planes, in r²SCAN+rVV10, r²SCAN, PBEsol and LDA, an atom ends on another site than its own, as when it fills a vacancy. That hop is part of the route's energies and of the charge that it moves. In PET-MAD the free path passes through a structure 39 meV per formula unit below both polar states. The barrier that is given counts from the start, and the climb out of that structure is larger.", "r²SCAN+rVV10": 26.1, "r²SCAN": 26.6, "PBEsol": 23.5, "LDA": 24.6, "HSE06": 26.3}, {"member": "ZrO2", "note": "The polar phase isn't kept in LDA. Its rows are in step at its top. Not every route had a reversed state to search towards. Its own record lists a doubt. The cell that is listed as the polar phase is strongly distorted, and lies 31% of the way to the tetragonal phase. In PET-MAD the free path passes through a structure 13 meV per formula unit below both polar states. The barrier that is given counts from the start, and the climb out of that structure is larger.", "r²SCAN+rVV10": 7.6, "r²SCAN": 8.7, "PBEsol": 6.9}]}, {"quantity": "the polarisation that reverses by the tetragonal structure, in μC/cm²", "methods_and_checks": ["DFT, from structures that the learned potential PET-MAD proposed. Each semilocal functional has its own relaxations, and any other method is a single point on those of r²SCAN+rVV10. A film is a bulk cell, strained from its own composition's stress-free polar phase. The nearest checks against measurements follow, for r²SCAN+rVV10. The polarisation by the tetragonal route, against spontaneous ones inferred from Y-doped HfO2 films: 12% off on 3 values (mark 20%). This met our marks. That polarisation, against √3 times the remanent one of (111) HfO2 films with Ce, Y or Zr: 2.1 times as large on 5 values (mark 20%); the changes are 46% off; 2 of 2 go the right way. This missed our marks. A remanent value counts only the part of a film that is polar and switches."], "members": [{"member": "Hf0.5Zr0.5O2", "note": "Its own record lists a doubt. The cell that is listed as the polar phase is strongly distorted, and lies 26% of the way to the tetragonal phase.", "r²SCAN+rVV10": 44.0, "r²SCAN": 44.0, "PBEsol": 44.4, "LDA": 41.0}, {"member": "HfO2", "r²SCAN+rVV10": 46.7, "r²SCAN": 45.8, "PBEsol": 47.1, "LDA": 47.7}, {"member": "ZrO2", "note": "The polar phase isn't kept in LDA. Its own record lists a doubt. The cell that is listed as the polar phase is strongly distorted, and lies 31% of the way to the tetragonal phase.", "r²SCAN+rVV10": 38.2, "r²SCAN": 40.0, "PBEsol": 37.9}], "agreement": {"margin": 0.3, "all methods": {"on_each_member's_sign": {"agree": 3, "disagree": 0}, "on_each_pair's_order": {"agree": 3, "disagree": 0}}, "r²SCAN against r²SCAN+rVV10": {"on_each_member's_sign": {"agree": 3, "disagree": 0}, "on_each_pair's_order": {"agree": 3, "disagree": 0}, "mean_difference": 0.3, "mean_absolute_difference_as_percent_of_the_mean_size": 2.1, "mean_absolute_difference_in_changes_between_members_as_percent_of_their_mean_size": 31.8}, "PBEsol against r²SCAN+rVV10": {"on_each_member's_sign": {"agree": 3, "disagree": 0}, "on_each_pair's_order": {"agree": 3, "disagree": 0}, "mean_difference": 0.167, "mean_absolute_difference_as_percent_of_the_mean_size": 0.9, "mean_absolute_difference_in_changes_between_members_as_percent_of_their_mean_size": 8.2}, "LDA against r²SCAN+rVV10": {"on_each_member's_sign": {"agree": 2, "disagree": 0}, "on_each_pair's_order": {"agree": 1, "disagree": 0}, "mean_difference": -1.0, "mean_absolute_difference_as_percent_of_the_mean_size": 4.4, "mean_absolute_difference_in_changes_between_members_as_percent_of_their_mean_size": 148.1}}}, {"quantity": "the polarisation that reverses across the cation planes, in μC/cm²", "methods_and_checks": ["DFT, from structures that the learned potential PET-MAD proposed. Each semilocal functional has its own relaxations, and any other method is a single point on those of r²SCAN+rVV10. A film is a bulk cell, strained from its own composition's stress-free polar phase. The nearest checks against measurements follow, for r²SCAN+rVV10. The polarisation by the tetragonal route, against spontaneous ones inferred from Y-doped HfO2 films: 12% off on 3 values (mark 20%). This met our marks. That polarisation, against √3 times the remanent one of (111) HfO2 films with Ce, Y or Zr: 2.1 times as large on 5 values (mark 20%); the changes are 46% off; 2 of 2 go the right way. This missed our marks. A remanent value counts only the part of a film that is polar and switches."], "members": [{"member": "Hf0.5Zr0.5O2", "note": "Its own record lists a doubt. The cell that is listed as the polar phase is strongly distorted, and lies 26% of the way to the tetragonal phase. In LDA, the reversed state of the route across the cation planes relaxed to a structure nearer to the tetragonal phase.", "r²SCAN+rVV10": 75.4, "r²SCAN": 74.9, "PBEsol": 75.4}, {"member": "HfO2", "note": "Its own record lists a doubt. On the route across the cation planes, in r²SCAN+rVV10, r²SCAN, PBEsol and LDA, an atom ends on another site than its own, as when it fills a vacancy. That hop is part of the route's energies and of the charge that it moves.", "r²SCAN+rVV10": 71.4, "r²SCAN": 71.7, "PBEsol": 71.1, "LDA": 72.0}, {"member": "ZrO2", "note": "No value, as the reversed state relaxed to a structure nearer to the tetragonal phase."}], "agreement": {"margin": 0.3, "all methods": {"on_each_member's_sign": {"agree": 2, "disagree": 0}, "on_each_pair's_order": {"agree": 1, "disagree": 0}}, "r²SCAN against r²SCAN+rVV10": {"on_each_member's_sign": {"agree": 2, "disagree": 0}, "on_each_pair's_order": {"agree": 1, "disagree": 0}, "mean_difference": -0.1, "mean_absolute_difference_as_percent_of_the_mean_size": 0.5, "mean_absolute_difference_in_changes_between_members_as_percent_of_their_mean_size": 20.0}, "PBEsol against r²SCAN+rVV10": {"on_each_member's_sign": {"agree": 2, "disagree": 0}, "on_each_pair's_order": {"agree": 1, "disagree": 0}, "mean_difference": -0.15, "mean_absolute_difference_as_percent_of_the_mean_size": 0.2, "mean_absolute_difference_in_changes_between_members_as_percent_of_their_mean_size": 7.5}}}]}